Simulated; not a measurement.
{"formula": "LaMgGe2", "space_group": "Pnma", "property": "relaxed structure and formation energy", "method": {"name": "r²SCAN", "program": "dft", "known_error": "On alloys and other crystals with few anions or none in our tests, it missed measured formation enthalpies by 0.05 eV per atom and volumes by 1.5% on average. Its competing phases and elements may have used any of our builds. Put on one zero, their energies agreed within 0.13 meV per atom in nine of ten, but about one magnetic run in fifty ended in another state."}, "notes": ["A learned potential took the relaxation's first steps, and DFT finished it. No distortion of lower symmetry was looked for, except any that an order of spins or orbitals brings, so the crystal may be unstable against one.", "The hull is built from a list of measured and predicted phases of these elements, in the same method. Most of those were relaxed by a learned potential and then loosely by DFT, which in a few left the potential's cell as it was.", "The states at the Fermi level are averaged over about 0.1 eV.", "A label such as Ge1 counts that element's sites, in the structure's order.", "The formation energy is relative to double hcp La, hcp Mg and diamond Ge."], "values": {"formation_energy_eV_per_atom": -0.642, "energy_above_hull_meV_per_atom": 53, "cohesive_energy_eV_per_atom": 3.99, "band_gap_eV": 0.0, "states_at_fermi_level_per_eV_per_atom": 0.34, "unenhanced_sommerfeld_coefficient_mJ_per_K2_per_mol_of_atoms": 0.79, "density_g_per_cm3": 5.59, "volume_Å3_per_atom": 22.9, "magnetic_order": "none", "dimensions_of_bonding": 3, "is_polar": false, "nearest_neighbours_Å": {"Ge–Ge": 2.59, "Mg–Ge": 2.7, "La–Ge": 3.17}, "neighbours": {"La": "9 Ge at 3.17 to 3.69 Å, 4 Mg (2 at 3.57 and 2 at 3.77 Å) and 2 La at 4.01 Å", "Mg": "5 Ge at 2.70 to 2.85 Å, 2 Mg at 3.11 Å and 2 La at 3.57 Å", "Ge1": "2 Ge at 2.59 Å, 2 Mg at 2.70 and 2.79 Å and 5 La (2 at 3.21, 2 at 3.22 and 1 at 3.69 Å)", "Ge2": "2 Ge at 2.59 Å, 3 Mg (1 at 2.73 and 2 at 2.85 Å) and 4 La (2 at 3.17, 1 at 3.27 and 1 at 3.50 Å)"}, "lowest_mixture_of_other_formulas": [{"formula": "La3Ge5", "space_group": "Fdd2", "share_of_atoms": 0.526, "formation_energy_eV_per_atom": -0.855, "structure_is_from": "the Materials Project"}, {"formula": "Mg2Ge", "space_group": "Fm-3m", "share_of_atoms": 0.276, "formation_energy_eV_per_atom": -0.351, "structure_is_from": "the Materials Project"}, {"formula": "La4Mg5Ge6", "space_group": "Cmc2_1", "share_of_atoms": 0.197, "formation_energy_eV_per_atom": -0.749}], "energy_above_that_mixture_meV_per_atom": 53}, "structure": {"cell": {"a": 8.245, "b": 4.014, "c": 11.073}, "sites": [["La", "4c", 0.1222, 0.25, 0.1413], ["Mg", "4c", 0.4933, 0.25, 0.8931], ["Ge", "4c", 0.1739, 0.25, 0.8101], ["Ge", "4c", 0.2423, 0.25, 0.4442]], "relaxed_in": "r²SCAN", "before_relaxation": {"source": "a calculated one from the Alexandria database", "space_group": "Pnma", "cell": {"a": 8.25, "b": 4.054, "c": 11.086}, "sites": [["La", "4c", 0.1229, 0.25, 0.1423], ["Mg", "4c", 0.4911, 0.25, 0.8939], ["Ge", "4c", 0.1722, 0.25, 0.81], ["Ge", "4c", 0.2454, 0.25, 0.446]]}}, "notes_on_the_results": {"notes": ["Another structure of this formula, one built by analogy with a form of LaMgSi₂, in space group I4_1/amd, lies 44 meV per atom below the crystal. That structure has a formation energy of −0.686 eV per atom and 22.8 Å³ per atom, and is listed with 16 atoms in its primitive cell. On its own mesh of k-points, that structure's gap is zero in r²SCAN.", "No lower state came from starting with parallel or opposed spins."]}, "run_times": {"relaxation_and_ground_state": ["The learned potential PET-MAD, first guess at the structure, which DFT may not use (16 atoms): 14 s on 4 vCPUs (AMD EPYC).", "r²SCAN single point, 2 runs (16 atoms): 26 s (108 k-points, light settings) and 28 s (36 k-points, spin-polarised) on 4 vCPUs.", "r²SCAN single point, 8 runs: from 15 s (16 atoms, 108 k-points, spin-polarised, light settings) to 33 s (32 atoms, 54 k-points, spin-polarised, light settings) on 16 vCPUs (Intel Xeon), summing to 3.0 min.", "r²SCAN relaxation (16 atoms, 120 k-points, 7 steps): 34 s on 16 vCPUs (Intel Xeon).", "r²SCAN single point with band energies (16 atoms, 120 k-points, bands at 138 k-points): 25 s on 16 vCPUs (Intel Xeon).", "Together these used 69 vCPU-minutes."]}}